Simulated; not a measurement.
{"formula": "Pt2RhSe6", "space_group": "C2/m", "property": "optical response and colour of a metal", "method": {"name": "r²SCAN+rVV10", "program": "dft", "known_error": "In our tests on 21 metals, its reflectance near 633 nm missed the measured one by 4 percentage points in the median, but by 19 to 28 in copper, TiN and AuAl₂, and in an earlier test by 38 in VN."}, "notes": ["The spectrum is that of independent particles, without local fields or spin–orbit coupling. The free electrons' damping isn't calculated, but taken as 0.1 eV. The transitions between bands are smeared by 0.1 eV, and their lifetimes, which would smooth peaks and dips, are left out.", "A reflectance is a flat surface's at normal incidence, and the colour is that of its mirror reflection in daylight. They and ε are means over polarisations. The film is free-standing and has that mean ε, and the sunlight is AM1.5G. The sphere is far smaller than the wavelength, and a value for a range is a mean over photon energy.", "Local fields would change ε most for light polarised perpendicular to its layers.", "The lowest plasmon is taken as the first energy at which ε₁ rises through zero with an ε₂ under 2, or under 5 if that zero is sharp. The strongest peak of energy loss can lie far higher. Over 8 eV ε₁ often grazes zero, so the plasmon can be many eV wide, and another zero could have counted. Its energy hasn't been tested against measurement."], "caution": "The crystal's structure or ground state is in some doubt; see the notes after the results.", "structure": {"cell": {"a": 11.959, "b": 3.717, "c": 8.178, "beta": 95.15}, "sites": [["Pt", "4i", 0.3333, 0, 0.6678], ["Rh", "2a", 0, 0, 0], ["Se", "4i", -0.0254, 0, 0.6967], ["Se", "4i", 0.3078, 0, 0.3573], ["Se", "4i", 0.3613, 0, 0.9757]], "relaxed_in": "r²SCAN+rVV10", "starting_structure": "a calculated one from the Alexandria database"}, "values": {"unscreened_plasma_energy_of_free_electrons_eV": 3.1, "least_unscreened_plasma_energy_over_polarisations_eV": 2.49, "polarisation_of_plasmon_and_onset": "in the direction in which the crystal conducts best", "lowest_plasmon_eV": 21.64, "interband_onset_eV": null, "reflectance_percent": {"450 nm": 54, "550 nm": 50, "633 nm": 48, "650 nm": 48}, "permittivity_at_633_nm": {"ε1": 8.1, "ε2": 20}, "interband_ε2": {"0.5 eV": 9.1, "0.75 eV": 17, "1 eV": 31, "1.25 eV": 24, "1.5 eV": 19, "2 eV": 20, "3 eV": 17, "5 eV": 5.7}, "colour_CIELAB": {"L*": 76, "a*": 0, "b*": -4, "C*": 4}, "sunlight_absorbed_by_an_opaque_piece_percent": 48, "daylight_through_a_10_nm_film_percent": 21, "width_of_hyperbolic_range_eV": 0.0, "absorption_of_a_small_sphere_in_water_um2_per_um3": {"400 to 700 nm": 12, "700 to 1350 nm": 5.1}, "mean_interband_ε2_from_800_to_2500_nm": 21}, "ground_state": {"method": "r²SCAN+rVV10", "program": "dft", "energy_above_hull_meV_per_atom": 8, "magnetic_order": "none"}, "notes_on_the_results": {"notes": ["The free electrons' plasma energy is 3.10 eV (3.7 along b, 3.0 at 29° from c and 2.5 at 24° from a). The plasmon is given for light polarised in the direction in which the crystal conducts best. That polarisation's ε₁ first rises through zero at 0.63 eV, but with an ε₂ of 13 that is too damped to count as a plasmon. The lowest zero that is sharp, or has little loss, is the plasmon at 21.64 eV.", "Up to 8 eV, the mean ε₂ of the transitions between bands has a local peak of 31 at 1.0 eV. For light polarised in the direction in which the crystal conducts best, the ε₂ of the transitions between bands is already over 1 at 0.3 eV, the lowest energy that is looked at, so no onset is given. A clear window, in which it stays under 1 just above the plasmon, is looked for only where the plasmon lies under 5 eV.", "At 633 nm, depending on the polarisation, the reflectance runs from 44 to 52%, a contrast of 8 points.", "The absorption of a small sphere of it in water has no strong, clear peak between 0.5 and 5 eV, but rises to 76 μm² per μm³ by 5 eV. The sphere's plasmon needs ε₁ near −3.5 and a small ε₂.", "From 4.15 eV to 5.66 eV, ε₁ is negative for one polarisation and positive for another, and that is the widest of several such stretches. But to count as hyperbolic it has to be larger in size than ε₂ in both, and no such range is 0.05 eV wide. Within that stretch it comes nearest at 4.61 eV, where ε is −2.0 + 5.1i along b and 2.2 + 5.6i at 26° from a.", "The remaining notes are on the crystal's structure and ground state.", "The crystal's relaxation moved far from the starting structure."]}, "run_times": {"this_property": ["r²SCAN+rVV10 single point with independent-particle optics (9 atoms, 384 k-points, 143 bands, k·p interpolation between the k-points): 58 s on 16 vCPUs (AMD EPYC)."]}}